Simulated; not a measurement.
{"formula": "BaTi4O9", "space_group": "Pmmn", "property": "point defect", "of": {"defect": "C on O's site", "site": ["O", "2b", 0.25, 0.75, 0.1604]}, "method": {"name": "r²SCAN supercell at one k-point, searched from several starting structures in PBEsol, relaxed in VASP, given its energies by single points in our DFT code, corrected for its size, and set against HSE06's band edges, with VASP's changes of energy in a larger supercell of 224 atoms", "program": "VASP 6.6.1 for the supercells' structures, with our DFT code for their energies, our DFT code for the band edges and the permittivity, and pydefect 0.10.1 for the correction", "known_error": "Twenty-four acceptors' levels were 0.26 eV from measured ones on average, and mostly too deep; formation energies were 0.5 eV off for Schottky and Frenkel pairs, nearly all in halides, and a like calculation of neutral oxygen vacancies was 0.8 eV off; those tests had no larger supercell, with which 21 acceptors' error fell from 0.22 to 0.16 eV. All those tests but the oxygen vacancies' had VASP's energies for the supercells, and not our DFT code's. The cells weren't relaxed again in our DFT code, which would usually change the energies only slightly. A capture's relaxation and emission peak are more sensitive to that."}, "notes": ["The remaining notes are on the crystal's structure and ground state.", "In a wide-gap oxide of Ti, V, Nb, Ta, Mo or W, the gap in r²SCAN is typically 0 to 15% below the measured edge of absorption, by our tests."], "caution": "Some of these results are doubtful; see the notes after them.", "structure": {"origin_choice": 2, "cell": {"a": 3.786, "b": 14.571, "c": 6.323}, "sites": [["Ba", "2a", 0.25, 0.25, 0.2118], ["Ti", "4e", 0.25, 0.538, 0.695], ["Ti", "4e", 0.25, 0.6284, 0.248], ["O", "2b", 0.25, 0.75, 0.1604], ["O", "4e", 0.25, 0.0104, 0.3485], ["O", "4e", 0.25, 0.0994, 0.7593], ["O", "4e", 0.25, 0.5956, 0.938], ["O", "4e", 0.25, 0.6511, 0.5431]], "relaxed_in": "r²SCAN", "starting_structure": "a calculated one from the Materials Project"}, "values": {"host_band_gap_eV": 4.43, "stable_charges": [4, -2], "further_charges_may_be_stable": true, "transition_levels": [{"charges": "+4/-2", "above_valence_band_eV": 3.23, "below_conduction_band_eV": 1.2}], "formation_energy_with_fermi_level_at_valence_band_top_eV": {"+4": -8.88, "+3": -5.35, "+2": -2.04, "+1": 0.99, "0": 4.44, "-1": 7.68, "-2": 10.5}, "formation_energy_with_fermi_level_in_mid_gap_eV": null, "growth_for_these_energies": {"favours_the_defect": "most", "chemical_potentials_from_elements_at_0_K_eV": {"C": 0.0, "O": -3.79}, "in_equilibrium_with": ["the phases into which the crystal would decompose, in its place", "elemental C", "solid Ba₂Ti₉O₂₀ from the Materials Project", "solid Ba₄Ti₁₃O₃₀ from the Materials Project", "solid Ba₃Ti₂₀O₄₀ from the Materials Project"]}, "capture_of_a_carrier": {"charge_before": -2, "captures": "hole", "zero_phonon_line_eV": 2.83, "relaxation_energy_eV": 0.81, "mean_phonon_energy_meV": 74, "huang_rhys_factor": 10.9, "classical_barrier_to_nonradiative_capture_eV": 1.26, "emission_peak_if_radiative_eV": 2.02, "emission_width_at_300_K_eV": 0.61}}, "ground_state": {"method": "r²SCAN", "program": "our DFT code", "energy_above_hull_meV_per_atom": 9, "magnetic_order": "none"}, "notes_on_the_results": {"notes": ["Charges from +4 to −2 were calculated, in a supercell of 112 atoms whose images lie 9.9 Å apart. There, at one mean-value k-point, away from Γ, VASP relaxed 122 defect structures with PBEsol, and then, with r²SCAN, the best at each charge that the defect held. A relaxation stops, often at its first step in the second functional, once it is predicted to gain under 4 meV more in the first or 8 meV in the second, and that gain is counted. One that runs out of steps may have up to 50 meV left. The size correction (after Kumagai and Oba) uses a static permittivity of 37 to 57 by axis. Each of three sites of O had its own search through the charges. The numbers here are for the site O1, on which the defect costs least in r²SCAN, to within 0.05 eV, at a charge of +4. Of the five sites that O has, only three were calculated.", "Aligned by the mean electrostatic potential, HSE06's valence-band top lies 0.67 eV below r²SCAN's, and its conduction-band bottom 0.55 eV above r²SCAN's, whose gap is 3.21 eV with the supercell's settings. Unless it is said below, a deep level stays put while those edges move, so its depth changes by that edge's shift.", "The formation energies and levels are from single points in our DFT code with r²SCAN, at the same k-point, on the structures that VASP relaxed: the perfect cell's and the defect's at charges of +4, +3, +2, +1, 0, −1 and −2. The elements' energies are our DFT code's too, as the chemical potentials are. The structures, the spins, the orbitals that decide which states count, the changes in the larger supercell and the relaxation that follows a capture are VASP's. So are r²SCAN's own gap and band edges above, and the energy by which the perfect crystal traps a carrier, which therefore compares only roughly with the energies here. Any other structure's energy is VASP's, plus the two codes' difference at the nearest of those charges.", "With r²SCAN, VASP also relaxed the states that are stable or nearly so in a larger supercell, of 224 atoms whose images lie 14.7 Å apart, and corrected them likewise. That changed their energies by +0.28 eV at +4, +0.12 eV at +3, +0.17 eV at +2, +0.11 eV at +1, +0.06 eV at 0, +0.02 eV at −1 and +0.06 eV at −2. The results include those changes, while the structures, the relaxation that follows a capture and any other state's energy are the first cell's. Counting from the valence-band top, the first cell alone gave (+4/−2) at 3.27 eV. A still larger cell might move the formation energy by up to as much again, either way.", "The level (+4/−2) takes more than one electron at once (negative U), and there the charge +3 lies 0.30 eV higher, +2 lies 0.37 eV higher, +1 lies 0.18 eV higher, 0 lies 0.40 eV higher and −1 lies 0.40 eV higher.", "At a charge of −2, it has 2 Ti at 1.84 Å, where O had 2 Ti at 1.86 Å. At a charge of +4, it has 2 O at 1.29 Å, where O had 2 Ti at 1.86 Å (of which 2 Ti are now 2.11 to 2.98 Å away), and lies 1.7 Å off the site, and one O atom has moved 1.1 Å towards the defect's site.", "At a charge of +2 it or the atoms near it can rearrange, but the best such structure that was found misses being stable by 0.37 eV where it comes nearest: it has 1 O at 1.26 Å and 1 Ti at 2.04 Å, where O had 2 Ti at 1.86 Å (of which 1 Ti is now 2.19 Å away), and lies 0.9 Å off the site, and one O atom has moved 0.8 Å towards the defect's site.", "These energies put the crystal 9 meV per atom above its competing phases of other formulas, which is within the functional's error, so it is taken as level with them, which narrows the chemical potentials' range or fixes them.", "At a charge of −2 the defect can capture a hole from the valence-band top, which frees 2.83 eV. The atoms then move, by 2.1 amu^½ Å in mass-weighted distance, and give 0.81 eV to phonons, so the emission peaks at 2.02 eV. Of that relaxation, 0.25 eV is the correction for the cell's size, mostly for the ions' polarisation beyond it. The motion and its forces are only those within the cell. By the forces that set off that motion, the phonons' mean energy is 74 meV, and so the Huang–Rhys factor is 11. That makes the band 0.58 eV wide at half its height in the cold, and 0.61 eV at 300 K. The two states' parabolas cross 1.3 eV up, which is the classical barrier to capture without light. Any error in HSE06's gap passes into these energies. This capture is at the level (−1/−2), 2.83 eV above the valence-band top and 1.61 eV below the conduction-band bottom. That isn't among the levels above, since the state at a charge of −1 misses being stable by 0.40 eV where it comes nearest. In that state, with one unpaired electron and 55% of the atoms' spin on one C, it has 2 Ti at 1.90 Å, where O had 2 Ti at 1.86 Å. Stiff modes rule the phonons' mean energy, so the Huang–Rhys factor is a lower bound. The hole is taken from its band's edge, though by this method it first traps itself in this crystal, by 0.71 eV, which would lower the zero-phonon line by as much. In our tests in GaN, this method's emission peaks were 0.15 to 0.9 eV too low.", "The levels on the other sites are only for information, and are from r²SCAN's energies in the first supercell, counted from HSE06's valence-band top. On O2 it costs 0.67 eV more in mid-gap, and has (+4/−2) at 3.04 eV. On O4 it costs 0.40 eV more in mid-gap, and has (+4/+3) at 3.11 eV; (+3/+1) at 3.24 eV; (+1/0) at 3.30 eV; (0/−2) at 3.44 eV.", "These numbers aren't settled, and are only for information. In mid-gap the formation energy came out at −0.01 eV.", "O₂ is taken as no richer than at 1000 K and 1 bar, and all else is at 0 K. With the Fermi level less than 2.22 eV above the valence-band top its energy is below zero, so it would form until it had pushed the Fermi level back.", "No charge more positive than +4 was calculated, though it may reach one, so a level may be missing, and the formation energy too high. Only the nearest neighbours are listed, so longer bonds may be left out. An element's sites are numbered in the order in which the structure lists them. In such a compound of Ti, HSE06's gap may be too wide as well as too narrow, and the levels' depths err with it. The edges' error also passes into the formation energies of charged states, and of those with a shallow or localised carrier."]}, "run_times": {"this_property": ["Our DFT code, r²SCAN single point, 9 runs: from 21 s (28 atoms, 24 k-points) to 2.2 min (112 atoms, 1 k-point, charged cell) on 4 vCPUs, summing to 14 min.", "Our DFT code, HSE06 single point with band energies (28 atoms, 18 k-points, bands at 8 k-points): 3.5 min on 16 vCPUs (AMD EPYC).", "Our DFT code, r²SCAN single point with band energies (28 atoms, 64 k-points, bands at 4 k-points): 36 s on 4 vCPUs (AMD EPYC).", "Our DFT code, r²SCAN DFPT Γ-point phonons, permittivity and Born charges with their ground state (28 atoms, 24 k-points, further k-points of its own for the field's response): 1.8 min on 16 vCPUs (Intel Xeon).", "pydefect, finite-size charge corrections, 122 runs: 2 to 5 s each on 4 vCPUs, summing to 5.8 min.", "Its runs, timed or not, include those on the perfect crystal, and any on an element, but not those behind its hull of competing phases."]}}